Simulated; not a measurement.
{"formula": "Cs3Sb2Br9", "space_group": "P-3m1", "property": "relaxed structure and ground state", "method": {"name": "revPBE", "program": "dft", "in_general": "The crystal is relaxed with density functional theory in a plane-wave PAW code, using revPBE, a GGA functional, with spin. DFT starts from a learned potential's guess (PET-MAD or PET-OMat) where that lies near the starting structure, and from the starting structure too where the guess goes far. A few collinear magnetic orders are tried wherever a moment survives, and the relaxation keeps the starting symmetry unless such an order lowers it. All this is at 0 K, for perfectly ordered crystals, without zero-point energy, spin–orbit coupling, a Hubbard U or long-range dispersion forces."}, "values": {"volume_Å3_per_atom": 45.83, "density_g_per_cm3": 3.52, "formation_energy_eV_per_atom": -1.205, "band_gap_eV": 2.27, "least_direct_gap_eV": 2.27, "magnetic_order": "none"}, "structure": {"cell": {"a": 8.471, "c": 10.325}, "sites": [["Cs", "1a", 0, 0, 0], ["Cs", "2d", "1/3", "2/3", 0.3195], ["Sb", "2d", "1/3", "2/3", 0.8222], ["Br", "3e", 0.5, 0, 0], ["Br", "6i", 0.1803, 0.8197, 0.6775]], "relaxed_in": "revPBE", "starting_structure": "a measured one from the Crystallography Open Database", "before_relaxation": {"space_group": "P-3m1", "cell": {"a": 7.93, "c": 9.716}, "sites": [["Cs", "1a", 0, 0, 0], ["Cs", "2d", "1/3", "2/3", 0.315], ["Sb", "2d", "1/3", "2/3", 0.82], ["Br", "3e", 0.5, 0, 0], ["Br", "6i", 0.163, 0.837, 0.655]]}}, "measured": ["Measured at an unlisted temperature: a = 7.930 Å and c = 9.716 Å (Izvestiya Akademii Nauk SSSR, Neorganicheskie Materialy 29, 410, 1993; COD 1537138). The relaxed volume is 21.3% larger. In the measured cell, the relaxed fractional coordinates put every atom within 0.33 Å of its measured place."], "notes_on_the_results": {"notes": ["Relaxed Cs₃Sb₂Br₉: space group P-3m1, 14 atoms in the primitive cell, 45.83 Å³ per atom, 3.52 g/cm³", "Neighbours: Cs1 has 12 Br (6 at 4.24 and 6 at 4.25 Å) [CsBr₁₂ cuboctahedron]. Cs2 has 12 Br (3 at 4.11, 6 at 4.24 and 3 at 4.32 Å) [CsBr₁₂ cuboctahedron]. Sb has 6 Br (3 at 2.70 and 3 at 3.06 Å). Br1 has 2 Sb at 3.06 Å (180° apart) and 4 Cs (2 at 4.11 and 2 at 4.24 Å). Br2 has 1 Sb at 2.70 Å and 4 Cs (2 at 4.24, 1 at 4.25 and 1 at 4.32 Å).", "DFT ends in this structure both from the starting structure and from a learned potential's guess.", "Formation energy: −1.205 eV per atom, from bcc Cs (space group Im-3m), rhombohedral Sb (space group R-3m) and solid Br₂ (space group Cmce).", "Magnetism: no moments survive from a start with parallel spins.", "Band gap (revPBE): 2.27 eV, direct, at Γ."]}, "run_times": {"this_calculation": ["revPBE single point, 2 runs (14 atoms, 18 k-points, spin-polarised): 8 to 9 s each on 4 vCPUs (AMD EPYC).", "revPBE relaxation, 3 runs (14 atoms, 18 k-points): from 6 s (3 steps) to 68 s (10 steps) on 4 vCPUs, summing to 2.1 min.", "revPBE relaxation (14 atoms, 100 k-points, 2 steps): 5 s on 16 vCPUs (AMD EPYC).", "revPBE single point with band energies, 2 runs (14 atoms, 18 k-points): 9 s (bands at 17 k-points) and 13 s (bands at 35 k-points) on 4 vCPUs (AMD EPYC).", "Together these used 12 vCPU-minutes."]}}